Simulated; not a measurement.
{"formula": "KNa2ThF8", "space_group": "I-4m2", "property": "electric field gradients and quadrupole couplings", "method": {"name": "r²SCAN", "program": "dft", "known_error": "In our tests on 74 crystals, none a known magnet or with a U, 83 quadrupole couplings lay typically 10% from the measured ones, but small ones can be far off, and in four salts with nearly degenerate d orbitals Fe's Mössbauer splittings were mostly 1.6 to 3 times too large."}, "notes": ["The gradients are for atoms at rest. Vzz is the tensor's principal value of largest size. A coupling is the size of eQVzz/h, for the isotope's tabulated quadrupole moment Q (Stone, IAEA, INDC(NDS)-0833, 2021). A site's number counts its element's sites in the structure's order.", "Spin–orbit coupling is left out, which can move the gradients at and beside Th. In our tests it moved some heavy elements' by next to nothing, and Bi's in Bi₂Se₃ by over half.", "We haven't compared a gradient at Th with measurement, so the known error doesn't cover it.", "The gradients are those of the magnetic state, whose order, uneven filling of the orbitals or slight distortion can give a site a gradient or an asymmetry that the structure's symmetry forbids. Where it makes a site's atoms differ, the largest is given. An NQR line leaves out the hyperfine field of that order, which would split it.", "The remaining notes are on the crystal's structure and ground state.", "r²SCAN can give a metal moments that are too large, or that the real one lacks, and can choose the wrong order."], "caution": "Some of these results are doubtful; see the notes after them.", "structure": {"cell": {"a": 5.587, "c": 11.79}, "sites": [["K", "2a", 0, 0, 0], ["Na", "2b", 0, 0, 0.5], ["Na", "2c", 0, 0.5, 0.25], ["Th", "2d", 0, 0.5, 0.75], ["F", "16j", 0.2309, 0.2499, 0.6359]], "relaxed_in": "r²SCAN", "starting_structure": "a calculated one from the Alexandria database"}, "values": {"sites": {"K": {"Vzz_1e21_V_per_m2": -0.81, "asymmetry": 0.0, "isotope": "39K", "quadrupole_coupling_size_MHz": 1.18, "highest_NQR_line_MHz": 0.591}, "Na1": {"Vzz_1e21_V_per_m2": -0.47, "asymmetry": 0.0, "Vzz_axis": "along c", "isotope": "23Na", "quadrupole_coupling_size_MHz": 1.19, "highest_NQR_line_MHz": 0.595}, "Na2": {"Vzz_1e21_V_per_m2": 0.06, "asymmetry": 0.0, "Vzz_axis": "along c", "isotope": "23Na", "quadrupole_coupling_size_MHz": 0.145, "highest_NQR_line_MHz": 0.073}, "Th": {"Vzz_1e21_V_per_m2": -0.14, "asymmetry": 0.0, "isotope": "229Th", "quadrupole_coupling_size_MHz": 10.5, "highest_NQR_line_MHz": 3.16}, "F": {"Vzz_1e21_V_per_m2": 4.53, "asymmetry": 0.59}}}, "ground_state": {"method": "r²SCAN", "program": "dft", "energy_above_hull_meV_per_atom": 91, "magnetic_order": "ferromagnetic", "kind_of_order_is_decided_in_this_method": false}, "notes_on_the_results": {"notes": ["At K, Th and F, a coarser mesh of k-points may change the gradient by up to a quarter, or by 0.04 × 10²¹ V/m² where it is small.", "The remaining notes are on the crystal's structure and ground state.", "The magnetic order is undecided, since a rougher run with opposed spins, which are slight within the atomic spheres, ended near or below parallel spins and wasn't followed up.", "The ground state's Fermi level lies about 0.3 eV below a gap of about 7.5 eV, with 1 hole between them for every 12 atoms. The crystal's carriers and moments are those of holes in its anions' p bands. A functional without exact exchange spreads such holes too far, and so can a hybrid on the same symmetric structure. A real crystal would probably trap them, on single anions or in bonds between two, and not be a magnetic metal.", "Spin–orbit coupling takes the ground state's density of states at the Fermi level from 0.62 to 0.99 per eV per atom. So large a change may come from a sharp peak, and is then unreliable."]}, "run_times": {"this_property": ["r²SCAN single point with electric field gradients, 2 runs (12 atoms, spin-polarised): 23 s (600 k-points) and 69 s (1,024 k-points) on 16 vCPUs (Intel Xeon)."]}}